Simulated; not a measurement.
{"formula": "EuZnGeS4", "space_group": "Fddd", "property": "electric field gradients and quadrupole couplings", "method": {"name": "r²SCAN", "program": "dft", "known_error": "In our tests on 74 crystals, none a known magnet or with a U, 83 quadrupole couplings lay typically 10% from the measured ones, but small ones can be far off, and in four salts with nearly degenerate d orbitals Fe's Mössbauer splittings were mostly 1.6 to 3 times too large."}, "notes": ["The gradients are for atoms at rest. Vzz is the tensor's principal value of largest size. A coupling is the size of eQVzz/h, for the isotope's tabulated quadrupole moment Q (Stone, IAEA, INDC(NDS)-0833, 2021). A site's number counts its element's sites in the structure's order.", "Spin–orbit coupling is left out, which can move the gradients at and beside Eu. In our tests it moved some heavy elements' by next to nothing, and Bi's in Bi₂Se₃ by over half.", "We haven't compared a gradient at Eu with measurement, so the known error doesn't cover it.", "The gradients are those of the magnetic state, whose order, uneven filling of the orbitals or slight distortion can give a site a gradient or an asymmetry that the structure's symmetry forbids. Where it makes a site's atoms differ, the largest is given. An NQR line leaves out the hyperfine field of that order, which would split it.", "The remaining notes are on the crystal's structure and ground state.", "r²SCAN can make the volume of a compound of divalent Eu 5% too small.", "r²SCAN can choose the wrong magnetic order in a metal."], "caution": "The crystal's structure or ground state is in some doubt; see the notes after the results.", "values": {"sites": {"Eu1": {"Vzz_1e21_V_per_m2": -6.57, "asymmetry": 0.71, "isotope": "151Eu", "quadrupole_coupling_size_MHz": 143, "highest_NQR_line_MHz": 39.8}, "Eu2": {"Vzz_1e21_V_per_m2": -10.6, "asymmetry": 0.75, "isotope": "151Eu", "quadrupole_coupling_size_MHz": 231, "highest_NQR_line_MHz": 63.5}, "Eu3": {"Vzz_1e21_V_per_m2": 10.5, "asymmetry": 0.7, "isotope": "151Eu", "quadrupole_coupling_size_MHz": 229, "highest_NQR_line_MHz": 63.7}, "Zn": {"Vzz_1e21_V_per_m2": 6.61, "asymmetry": 0.11, "Vzz_axis": "towards a neighbouring S", "isotope": "67Zn", "quadrupole_coupling_size_MHz": 19.5, "highest_NQR_line_MHz": 5.84}, "Ge": {"Vzz_1e21_V_per_m2": 7.76, "asymmetry": 0.46, "isotope": "73Ge", "quadrupole_coupling_size_MHz": 36.8, "highest_NQR_line_MHz": 6.02}, "S1": {"Vzz_1e21_V_per_m2": -4.4, "asymmetry": 0.49, "isotope": "33S", "quadrupole_coupling_size_MHz": 7.38, "highest_NQR_line_MHz": 3.84}, "S2": {"Vzz_1e21_V_per_m2": -13.2, "asymmetry": 0.64, "isotope": "33S", "quadrupole_coupling_size_MHz": 22.1, "highest_NQR_line_MHz": 11.8}, "S3": {"Vzz_1e21_V_per_m2": 16.6, "asymmetry": 0.11, "isotope": "33S", "quadrupole_coupling_size_MHz": 27.9, "highest_NQR_line_MHz": 14.0}, "S4": {"Vzz_1e21_V_per_m2": 14.3, "asymmetry": 0.24, "isotope": "33S", "quadrupole_coupling_size_MHz": 24.0, "highest_NQR_line_MHz": 12.1}}}, "structure": {"origin_choice": 2, "cell": {"a": 12.191, "b": 20.428, "c": 20.531}, "sites": [["Eu", "8a", 0.125, 0.125, 0.125], ["Eu", "8b", 0.125, 0.125, 0.625], ["Eu", "16g", 0.125, 0.125, 0.3695], ["Zn", "32h", 0.0873, 0.2958, 0.2467], ["Ge", "32h", 0.1304, 0.2598, 0.7526], ["S", "32h", 0.0086, -0.0012, 0.9115], ["S", "32h", 0.0053, 0.2505, 0.6684], ["S", "32h", 0.0094, 0.344, 0.4998], ["S", "32h", 0.0176, 0.0795, 0.751]], "relaxed_in": "r²SCAN", "starting_structure": "a measured one from the Crystallography Open Database"}, "ground_state": {"method": "r²SCAN", "program": "dft", "energy_above_hull_meV_per_atom": 46, "magnetic_order": "ferrimagnetic", "kind_of_order_is_decided_in_this_method": false}, "notes_on_the_results": {"notes": ["Among the atoms of Zn, Vzz lies along 4 different directions.", "At Eu1, Eu2, Eu3, Ge, S1, S2, S3 and S4, a coarser mesh of k-points may change the gradient by up to a quarter, or by 0.04 × 10²¹ V/m² where it is small.", "The remaining notes are on the crystal's structure and ground state.", "The magnetic order is undecided, since the lowest states are too close to rank with confidence.", "r²SCAN puts europium's filled 4f states too high, which often closes a gap, and then makes its magnetic order unreliable. In that functional the crystal's electrons nearly fill whole bands, so the real one may well be a semiconductor."]}, "run_times": {"this_property": ["r²SCAN single point with electric field gradients, 2 runs (56 atoms, 105 k-points, spin-polarised): 1.8 to 2.5 h each on 32 vCPUs (Intel Xeon).", "r²SCAN single point with electric field gradients (56 atoms, 45 k-points, spin-polarised): 13 min on 16 vCPUs (Intel Xeon).", "Together these used 139 vCPU-hours."]}}